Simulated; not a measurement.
{"material": "amorphous Al₆₀Zr₃₃Si₇ oxynitride with 40% N", "family": "amorphous high-κ oxides", "design": {"base": "Al", "second": "Zr", "second_percent": 33, "third": "Si", "third_percent": 7, "fourth": null, "fourth_percent": 0, "nitrogen": 40}, "nominal_atomic_percent": {"Al": 24.83, "N": 23.45, "O": 35.17, "Si": 2.9, "Zr": 13.66}, "method": "One cell of this glass, which learned potentials quenched from the melt and DFT then relaxed. One cell's values scatter about the glass's. Springs kept the hot anions from pairing. So fast a quench leaves more disorder than a real glass has, and the composition may really crystallise or unmix. VASP then calculated the cells in r²SCAN+rVV10 at one k-point, without spin. A cell counts as relaxed if no force is over 0.15 eV/Å. A learned potential proposes how the ions follow a strain or a field, and directions in which it slides are pinned. That can leave one cell's modulus a fifth too high. The moduli are Voigt's averages, an upper bound. Neighbours are counted within 1.32 times the cation's usual distance to its three nearest anions, and their means are over the cations. The mean bond length averages each kind of bond's median. The formation energy is from the elements' crystals and molecules, whose runs had their own cutoff and k-meshes, with no correction. The electrons' responses are plain r²SCAN's. The spectrum is of independent electrons on a finer mesh, with the empty bands raised by HSE06's shift. Tauc's line is fitted where α is 30,000 to 200,000 per cm, and no gap is given where it ends well below the cells' lowest transitions. The index is at 633 nm, from ε∞ in a finite field, with that spectrum's dispersion.", "check_against_measurements": {"summary": "Against measurements on dense films and bulk glasses of oxides and oxynitrides, this method's mean error, and its root-mean-square error in a change, were: density 1% low and 5% (45 cases); Young's modulus 18% low and 21% (29 cases); index 1% high and 3% (34 cases); dielectric constant κ 3% low and 37% (76 cases); Tauc gap 13% low and 23% (31 cases, and 1 with no value). Over amorphous materials of all sorts, they were 1% high and 2% for 50 bond lengths, and 1% high and 13% for 53 coordination numbers. No formation energy or thermal conductivity was compared.", "properties": {"density": {"bar": "met", "least_change_taken_as_resolved": "12%"}, "Young's modulus": {"bar": "missed, with an error in a change of 21% (23% among films), against a bar of 11% and 64% for predicting no change", "least_change_taken_as_resolved": "26%"}, "refractive index": {"bar": "missed, with an error in a change of 4.1% among films, against a bar of 3.5% and 19% for predicting no change", "least_change_taken_as_resolved": "7%"}, "dielectric constant κ": {"bar": "missed, with an error in a change of 37% (45% among films), against a bar of 15% and 90% for predicting no change", "least_change_taken_as_resolved": "57%"}, "Tauc gap": {"bar": "missed, with an error in a change of 23%, against a bar of 9% and 39% for predicting no change", "least_change_taken_as_resolved": "26%"}, "mean bond length": {"bar": "missed, with an error in a change of 2.7% among films, against a bar of 2% and 22% for predicting no change", "least_change_taken_as_resolved": "4%"}, "mean coordination number": {"bar": "missed, with an error in a change of 13% (15% among films), against a bar of 10% and 69% for predicting no change", "least_change_taken_as_resolved": "17%"}}}, "known_limit": "In the comparison with measurements, five of nine films with much La or Zr had a calculated κ of 1.6 to 1.8 times the measured one, though two of LaLuO₃ had a third too little. So a rise in κ that comes from adding either may not be real.", "atoms_in_the_cell": {"Al": 25, "N": 23, "O": 35, "Si": 3, "Zr": 13}, "density_g_per_cm3": 4.069, "youngs_modulus_gpa": 165.224, "mean_coordination": 4.902, "mean_bond_length_angstrom": 1.972, "formation_energy_ev_per_atom": -2.5, "static_dielectric_constant": 14.387, "refractive_index": 2.105, "tauc_gap_ev": 3.958, "bulk_modulus_gpa": 127.231, "shear_modulus_gpa": 64.362, "electronic_dielectric_constant": 4.251, "hse06_gap_between_levels_at_gamma_ev": 3.817, "failures": [], "structure_from_the_learned_potential": {"cubic_cell_side_angstrom": 10.503, "positions_angstrom": {"Al": [[7.559, 2.493, 4.949], [9.089, 7.886, 4.015], [4.91, 0.117, 5.191], [10.192, 2.26, 3.871], [3.47, 8.735, 6.803], [3.68, 0.216, 0.699], [7.173, 5.754, 5.954], [1.453, 8.48, 0.772], [8.883, 8.746, 8.608], [10.151, 4.406, 0.782], [9.091, 10.336, 5.386], [5.729, 10.47, 8.35], [4.604, 5.852, 7.206], [2.44, 5.081, 0.34], [5.838, 9.263, 0.479], [5.864, 3.151, 9.014], [6.522, 7.563, 9.085], [2.895, 2.186, 3.543], [0.464, 8.363, 6.528], [4.372, 3.122, 1.562], [3.49, 7.855, 9.733], [8.025, 5.924, 2.82], [4.932, 6.371, 1.386], [9.765, 0.897, 0.486], [8.703, 8.178, 0.901]], "N": [[3.622, 7.312, 7.967], [1.28, 6.726, 6.343], [1.319, 3.831, 1.09], [3.427, 1.172, 4.996], [10.236, 5.147, 9.59], [2.107, 6.872, 0.092], [3.04, 1.719, 1.694], [8.265, 7.295, 9.835], [2.331, 4.509, 9.047], [1.026, 1.375, 10.19], [5.195, 7.594, 10.476], [0.204, 1.45, 2.17], [0.089, 0.649, 4.817], [2.595, 9.519, 10.177], [7.04, 9.259, 8.542], [0.268, 8.286, 8.553], [1.909, 9.056, 2.47], [4.806, 3.938, 7.671], [1.403, 2.944, 4.413], [8.856, 3.232, 8.006], [7.804, 6.738, 4.49], [6.682, 4.037, 5.381], [6.972, 4.047, 10.14]], "O": [[6.458, 1.608, 8.334], [9.284, 9.158, 6.684], [6.379, 6.137, 2.34], [3.548, 4.992, 5.763], [9.385, 10.462, 9.379], [4.31, 2.736, 9.887], [2.526, 2.231, 7.819], [5.907, 2.24, 1.815], [1.528, 5.913, 3.512], [6.489, 6.169, 7.949], [7.266, 9.044, 1.501], [8.859, 4.57, 2.029], [9.289, 3.353, 5.158], [0.155, 1.301, 7.616], [6.003, 1.506, 4.661], [0.213, 8.365, 4.578], [5.006, 10.143, 1.83], [1.87, 9.676, 6.836], [3.786, 8.473, 5.08], [4.133, 3.463, 3.398], [4.116, 7.14, 2.804], [0.558, 4.103, 6.917], [4.723, 10.083, 6.933], [5.526, 6.547, 5.778], [6.025, 9.526, 4.261], [8.26, 2.021, 3.374], [8.076, 1.084, 6.056], [9.447, 2.766, 0.113], [4.994, 10.481, 9.936], [8.623, 9.63, 3.778], [8.761, 5.493, 6.823], [10.183, 9.277, 0.981], [8.034, 0.915, 1.066], [9.179, 7.223, 2.322], [4.094, 4.847, 1.024]], "Si": [[3.457, 3.362, 8.569], [1.45, 2.133, 1.164], [9.45, 4.014, 6.636]], "Zr": [[8.232, 5.241, 9.019], [5.667, 7.546, 4.084], [1.219, 6.35, 8.454], [0.264, 10.036, 3.037], [1.641, 1.458, 5.987], [0.563, 3.12, 8.945], [2.332, 7.67, 3.843], [8.489, 1.256, 8.01], [7.68, 2.974, 1.228], [1.655, 4.968, 5.234], [6.809, 0.348, 2.719], [4.839, 3.349, 5.377], [1.082, 10.228, 8.824]]}}, "structure_relaxed_by_dft": {"cubic_cell_side_angstrom": 10.488, "positions_angstrom": {"Al": [[7.536, 2.479, 4.939], [9.117, 7.863, 4.028], [4.858, 0.096, 5.187], [10.169, 2.269, 3.849], [3.468, 8.747, 6.801], [3.666, 0.2, 0.717], [7.149, 5.751, 5.985], [1.438, 8.478, 0.747], [8.883, 8.743, 8.59], [10.13, 4.398, 0.793], [9.083, 10.311, 5.387], [5.721, 10.453, 8.355], [4.561, 5.839, 7.173], [2.438, 5.075, 0.352], [5.809, 9.224, 0.532], [5.856, 3.154, 9.014], [6.525, 7.573, 9.039], [2.892, 2.206, 3.526], [0.478, 8.351, 6.52], [4.374, 3.105, 1.507], [3.497, 7.838, 9.712], [8.037, 5.894, 2.845], [4.961, 6.349, 1.372], [9.746, 0.872, 0.477], [8.681, 8.151, 0.907]], "N": [[3.606, 7.302, 7.943], [1.212, 6.666, 6.383], [1.312, 3.829, 1.082], [3.414, 1.221, 4.998], [10.212, 5.147, 9.585], [2.113, 6.868, 0.098], [3.033, 1.715, 1.689], [8.253, 7.294, 9.805], [2.315, 4.501, 9.043], [1.013, 1.368, 10.18], [5.204, 7.566, 10.448], [0.193, 1.452, 2.166], [0.084, 0.665, 4.811], [2.599, 9.505, 10.153], [7.048, 9.25, 8.464], [0.287, 8.297, 8.556], [1.921, 9.095, 2.429], [4.794, 3.947, 7.677], [1.397, 2.961, 4.363], [8.828, 3.221, 7.992], [7.818, 6.717, 4.512], [6.665, 4.02, 5.407], [6.961, 4.06, 10.141]], "O": [[6.447, 1.605, 8.361], [9.288, 9.13, 6.672], [6.398, 6.123, 2.348], [3.51, 4.972, 5.765], [9.367, 10.439, 9.36], [4.306, 2.748, 9.909], [2.532, 2.188, 7.86], [5.897, 2.216, 1.805], [1.526, 5.966, 3.499], [6.502, 6.175, 7.887], [7.243, 9.004, 1.531], [8.851, 4.535, 2.048], [9.25, 3.346, 5.122], [0.142, 1.294, 7.604], [5.978, 1.498, 4.648], [0.263, 8.365, 4.578], [4.977, 10.114, 1.867], [1.864, 9.651, 6.81], [3.783, 8.555, 5.065], [4.139, 3.474, 3.366], [4.157, 7.155, 2.781], [0.57, 3.967, 6.855], [4.691, 10.106, 6.951], [5.484, 6.529, 5.733], [6.038, 9.518, 4.288], [8.228, 2.001, 3.361], [8.06, 1.075, 6.039], [9.435, 2.763, 0.108], [5.007, 10.44, 9.954], [8.633, 9.602, 3.781], [8.773, 5.471, 6.809], [10.162, 9.257, 0.977], [8.02, 0.891, 1.062], [9.175, 7.199, 2.333], [4.094, 4.844, 1.021]], "Si": [[3.449, 3.362, 8.57], [1.442, 2.136, 1.165], [9.432, 3.978, 6.614]], "Zr": [[8.217, 5.236, 8.993], [5.722, 7.535, 4.066], [1.199, 6.356, 8.489], [0.252, 10.043, 3.021], [1.599, 1.538, 5.97], [0.557, 3.099, 8.939], [2.388, 7.713, 3.778], [8.46, 1.239, 7.995], [7.673, 2.944, 1.227], [1.629, 4.983, 5.204], [6.791, 0.351, 2.739], [4.815, 3.338, 5.343], [1.113, 10.225, 8.794]]}}, "run_times": ["melt and quench on the learned potential PET-MAD-S 1.6 (with VASP's single points, to correct its pressure), 6 runs (97 to 104 atoms): 5,590 to 6,799 s each on 4 vCPUs (AMD EPYC).", "r²SCAN+rVV10 relaxation in VASP, 6 runs (97 to 104 atoms): 190 to 548 s each on 16 vCPUs (AMD EPYC, Intel Xeon).", "r²SCAN response to a field in VASP, 4 runs (99 to 104 atoms): 505 to 2,165 s each on 16 vCPUs (AMD EPYC, Intel Xeon).", "r²SCAN+rVV10 force constants in VASP, 4 runs (99 to 104 atoms): 330 to 906 s each on 16 vCPUs (AMD EPYC).", "r²SCAN+rVV10 elastic constants in VASP, 6 runs (97 to 104 atoms): 503 to 933 s each on 16 vCPUs (AMD EPYC, Intel Xeon).", "HSE06 levels in VASP, 4 runs (99 to 104 atoms): 103 to 216 s each on 16 vCPUs (Intel Xeon).", "r²SCAN optical spectrum in VASP, 4 runs (99 to 104 atoms): 215 to 546 s each on 16 vCPUs (AMD EPYC, Intel Xeon)."]}